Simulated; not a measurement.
{"formula": "LaYTe3", "space_group": "Cmcm", "property": "point defect", "of": {"defect": "Mg on La's site"}, "method": {"name": "r²SCAN+rVV10 supercell at one k-point, searched from several starting structures in PBEsol, corrected for its size, and set against HSE06's band edges", "program": "VASP 6.6.1, with our DFT code for the band edges and the permittivity, and pydefect 0.10.1 for the correction", "known_error": "Twenty-four acceptors' levels were 0.26 eV from measured ones on average, and mostly too deep; formation energies were 0.5 eV off for Schottky and Frenkel pairs, nearly all in halides, and a like calculation of neutral oxygen vacancies was 0.8 eV off."}, "notes": ["Charges from +1 to −1 were calculated, in a supercell of 50 atoms whose images lie 10.9 Å apart. There, at one mean-value k-point, away from Γ, VASP relaxed eleven defect structures with PBEsol, and then, with r²SCAN+rVV10, the best at each charge that the defect held. A relaxation stops, often at its first step in the second functional, once it is predicted to gain under 4 meV more in the first or 8 meV in the second, and that gain is counted. One that runs out of steps may have up to 50 meV left. The size correction (after Kumagai and Oba) uses a static permittivity of 17 to 20 by axis.", "Only the nearest neighbours are listed, so longer bonds may be left out.", "The remaining notes are on the crystal's structure and ground state.", "With spin–orbit coupling a gap in r²SCAN+rVV10 is usually too narrow, so it needn't be nearer the real one than the gap without."], "caution": "Some of these results are doubtful; see the notes after them.", "structure": {"cell": {"a": 4.362, "b": 14.216, "c": 10.85}, "sites": [["La", "4c", 0, 0.25, 0.25], ["Y", "4a", 0, 0, 0], ["Te", "4c", 0, 0.9134, 0.25], ["Te", "8f", 0, 0.3549, 0.562]], "relaxed_in": "r²SCAN+rVV10", "starting_structure": "a calculated one from the Alexandria database"}, "values": {"host_band_gap_eV": 0.57, "stable_charges": [0, -1], "transition_levels": [{"charges": "0/-1", "above_valence_band_eV": 0.02, "below_conduction_band_eV": 0.55, "kind": "shallow acceptor"}], "formation_energy_with_fermi_level_at_valence_band_top_eV": {"+1": 1.86, "0": 1.16, "-1": 1.18}, "formation_energy_with_fermi_level_in_mid_gap_eV": 0.9, "growth_for_these_energies": {"favours_the_defect": "most", "chemical_potentials_from_elements_at_0_K_eV": {"Mg": -1.62, "La": -4.06}, "in_equilibrium_with": ["solid Y₂Te₃ from the Materials Project", "solid La₃YTe₆ (structure by analogy)", "solid La₆Te₁₁ from our own calculations", "solid MgTe from the Materials Project"]}}, "ground_state": {"method": "r²SCAN+rVV10", "program": "our DFT code", "energy_above_hull_meV_per_atom": 5, "magnetic_order": "none"}, "notes_on_the_results": {"notes": ["Aligned by the mean electrostatic potential, HSE06's valence-band top lies 0.19 eV below r²SCAN+rVV10's, and its conduction-band bottom 0.07 eV above r²SCAN+rVV10's, whose gap is 0.31 eV with the supercell's settings. These values leave out spin–orbit coupling, which narrows the ground state's gap by 0.17 eV. Unless it is said below, a deep level stays put while those edges move, so its depth changes by that edge's shift.", "The level (0/−1) is shallow: no deeper state of its hole was found by a search that began in PBEsol, and a hydrogen-like model with a calculated band mass of 0.44 free-electron masses binds it by roughly 0.017 eV. No positive state was found to be stable in the gap (though the crossing (+1/−1) lies only 0.34 eV inside the valence band).", "At a charge of −1, it has 5 Te at 2.81 to 3.04 Å, where La had 8 Te at 3.19 to 3.70 Å (of which 3 Te are now 4.26 to 4.65 Å away), and lies 1.1 Å off the site.", "At a charge of +1 it or the atoms near it can rearrange, but the best such structure that was found misses being stable by 0.70 eV where it comes nearest: it has 6 Te at 2.94 to 3.28 Å, where La had 8 Te at 3.19 to 3.70 Å (of which 2 Te are now 3.93 to 3.98 Å away).", "These energies put the crystal 5 meV per atom above its competing phases of other formulas, which is within the functional's error, so it is taken as level with them, which narrows the chemical potentials' range or fixes them.", "Much of the conduction-band bottom lies on La, whose 4f levels r²SCAN+rVV10 misplaces, so the defect's levels are less sure than usual.", "The remaining notes are on the crystal's structure and ground state.", "In r²SCAN+rVV10, a gap as narrow as this crystal's is often half the real one, or less."]}, "run_times": {"this_property": ["Our DFT code, r²SCAN single point, 2 runs (10 atoms): 12 s (48 k-points) and 18 s (108 k-points) on 4 vCPUs (AMD EPYC).", "Our DFT code, r²SCAN single point with band energies (10 atoms, 80 k-points, bands at 102 k-points): 14 s on 16 vCPUs (AMD EPYC).", "Our DFT code, r²SCAN single point with band energies (10 atoms, 80 k-points, bands at 19 k-points): 16 s on 4 vCPUs (AMD EPYC).", "Our DFT code, HSE06 single point with band energies (10 atoms, 48 k-points, bands at 1 k-point): 4.0 min on 16 vCPUs (AMD EPYC).", "Our DFT code, r²SCAN single point with band energies (10 atoms, 81 k-points, bands at 4 k-points): 12 s on 4 vCPUs (AMD EPYC).", "Our DFT code, r²SCAN DFPT Γ-point phonons, permittivity and Born charges with their ground state (10 atoms, 108 k-points, further k-points of its own for the field's response): 1.9 min on 16 vCPUs (AMD EPYC).", "pydefect, finite-size charge corrections, 10 runs: 2 to 3 s each on 4 vCPUs (AMD EPYC), summing to 25 s.", "Its runs, timed or not, include those on the perfect crystal, and any on an element, but not those behind its hull of competing phases."]}}